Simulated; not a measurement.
{"formula": "RhGa3", "space_group": "Cmcm", "property": "Bader charges", "method": {"name": "r²SCAN, with Bader's analysis of the density", "program": "our DFT code", "known_error": "In our tests on over 100 crystals, our DFT code's and VASP's mean charges of an element differed by 0.01 e in the median, and by about 0.3 e at most, in perchlorates, where our DFT code's match a calculation with all the electrons."}, "notes": ["Sites are numbered by element in the order of the structure's list, and are given only where an element's atoms differ by 0.05 e or more.", "A Bader charge is not an oxidation state: in a salt it's usually smaller, and in an alloy it also counts how the atoms share the space.", "Our own script averages the atoms' charges, and gives any maximum of the density on a bond between two like atoms of a non-metal or metalloid to those atoms.", "Electrons between the atoms, as in an electride, count as an atom's unless the density has a maximum there."], "structure": {"cell": {"a": 3.268, "b": 9.081, "c": 8.39}, "sites": [["Rh", "4c", 0, 0.2342, 0.25], ["Ga", "4c", 0, 0.9539, 0.25], ["Ga", "8f", 0, 0.3634, 0.5381]], "relaxed_in": "r²SCAN", "starting_structure": "a measured one from the Crystallography Open Database"}, "values": {"mean_charges_e": {"Rh": -0.92, "Ga": 0.31}, "charges_of_unlike_sites_e": {"Ga1": 0.42, "Ga2": 0.25}, "mean_basin_volumes_Å3": {"Rh": 18.2, "Ga": 14.7}}, "ground_state": {"method": "r²SCAN", "program": "our DFT code", "energy_above_hull_meV_per_atom": 0, "magnetic_order": "none"}, "notes_on_the_results": {"notes": ["The remaining notes are on the crystal's structure and ground state.", "The crystal's relaxation began in space group Cmc2_1 with 8 atoms in the primitive cell, and ended within 0.03 Å of the higher symmetry of space group Cmcm."]}, "run_times": {"this_property": ["Our DFT code, r²SCAN single point with Bader charges (8 atoms, 800 k-points): 54 s on 4 vCPUs (AMD EPYC)."]}}